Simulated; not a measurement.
{"formula": "PdP2", "space_group": "C2/c", "property": "Seebeck coefficient against doping and temperature", "of": {"carriers": "electrons"}, "method": {"name": "Boltzmann equation at a constant relaxation time, on r²SCAN's bands with spin–orbit coupling", "program": "The DFT code and BoltzTraP2 26.3.1", "known_error": "In our tests on 18 doped crystals with gaps under 1 eV in r²SCAN, it missed 76 measured coefficients by 24 μV/K in the median, and nine in ten by under 100."}, "notes": ["BoltzTraP2 interpolated the bands from 641 k-points that symmetry leaves distinct, and misses further points near the edges by about 1 meV.", "The undoped values hang on the gap, and the coefficient above all on the assumption that electrons and holes have the same relaxation time. At 300 K they hold only for a perfect crystal, since a real one's defects can outnumber so few carriers. At 300 K the coefficient can be tens of μV/K off, since the sums count no state over 18 kT from the Fermi level.", "Each mass is that of one parabolic band with as many electrons and the same conductivity or Seebeck coefficient. Those are of the electrons alone, and count the undoped crystal's own among them.", "The values without an axis are for grains of all orientations side by side. In so low a symmetry the axes are the conductivity's principal ones, which are found anew at each doping and temperature.", "While one sign of carrier conducts, the coefficient depends on how the relaxation time changes with energy, and not on its length. The second set of values has scattering in proportion to the density of states, which in doped crystals missed measurements by more, nearly always falling short, and sometimes had the wrong sign.", "Doping only moves the Fermi level in the static crystal's bands, which is crude at 10²¹ per cm³. Phonon drag and polarons are left out, and whether the crystal can be so doped or so heated isn't calculated."], "caution": "Some of these results are doubtful; see the notes after them.", "values": {"net_doping_per_cm3": [1e+18, 1e+19, 1e+20, 1e+21], "seebeck_coefficient_microvolt_per_K": {"300 K": [-423, -236, -115, -42], "600 K": [-457, -374, -207, -82], "900 K": [-164, -313, -267, -117]}, "seebeck_coefficient_with_scattering_by_density_of_states_microvolt_per_K": {"300 K": [-344, -157, -18, -21], "600 K": [-422, -258, -91, -33], "900 K": [-277, -284, -153, -48]}, "seebeck_coefficient_by_axis_microvolt_per_K": {"best conducting": {"300 K": [-418, -231, -100, -42], "600 K": [-484, -355, -188, -82], "900 K": [-148, -345, -255, -117]}, "second": {"300 K": [-432, -246, -130, -34], "600 K": [-436, -390, -217, -69], "900 K": [-264, -276, -264, -101]}, "third": {"300 K": [-440, -263, -209, -54], "600 K": [-343, -466, -290, -102], "900 K": [-18, -266, -327, -140]}}, "conductivity_over_relaxation_time_1e18_per_ohm_m_s": {"300 K": [0.13, 1.3, 11, 69], "600 K": [0.13, 1.0, 9.1, 66], "900 K": [0.86, 1.2, 7.9, 61]}, "conductivity_over_relaxation_time_by_axis_1e18_per_ohm_m_s": {"best conducting": {"300 K": [0.28, 2.7, 21, 110], "600 K": [0.25, 1.9, 16, 100], "900 K": [1.3, 2.0, 13, 99]}, "second": {"300 K": [0.098, 0.97, 8.7, 59], "600 K": [0.12, 0.85, 8.0, 55], "900 K": [0.82, 1.2, 7.0, 51]}, "third": {"300 K": [0.018, 0.18, 1.9, 38], "600 K": [0.038, 0.25, 2.8, 36], "900 K": [0.42, 0.51, 3.1, 35]}}, "undoped_seebeck_coefficient_microvolt_per_K": {"300 K": -511, "600 K": -228, "900 K": -136}, "undoped_seebeck_coefficient_with_scattering_by_density_of_states_microvolt_per_K": {"300 K": -895, "600 K": -435, "900 K": -271}, "undoped_seebeck_coefficient_by_axis_microvolt_per_K": {"best conducting": {"300 K": -720, "600 K": -269, "900 K": -99}, "second": {"300 K": -490, "600 K": -321, "900 K": -277}, "third": {"300 K": 536, "600 K": 139, "900 K": 17}}, "undoped_conductivity_over_relaxation_time_1e18_per_ohm_m_s": {"300 K": 0.00013, "600 K": 0.075, "900 K": 0.83}, "undoped_conductivity_over_relaxation_time_by_axis_1e18_per_ohm_m_s": {"best conducting": {"300 K": 0.00023, "600 K": 0.13, "900 K": 1.3}, "second": {"300 K": 0.0001, "600 K": 0.067, "900 K": 0.79}, "third": {"300 K": 4.5e-05, "600 K": 0.031, "900 K": 0.42}}, "undoped_carriers_of_each_sign_per_cm3": {"300 K": 730000000000000.0, "600 K": 5.2e+17, "900 K": 6.7e+18}, "fermi_level_above_the_conduction_band_bottom_eV": {"300 K": [-0.06, 0.01, 0.11, 0.29], "600 K": [-0.18, -0.07, 0.07, 0.28], "900 K": [-0.21, -0.16, 0.0, 0.26]}, "conductivity_mass_in_electron_masses": {"300 K": [0.21, 0.22, 0.27, 0.41], "600 K": [0.28, 0.28, 0.31, 0.43], "900 K": [0.34, 0.34, 0.36, 0.46]}, "seebeck_mass_in_electron_masses": {"300 K": [0.58, 0.61, 0.92, 1.4], "600 K": [0.91, 0.93, 1.1, 1.4], "900 K": [1.2, 1.2, 1.2, 1.5]}, "highest_power_factor_over_relaxation_time_1e10_W_per_m_K2_s": {"300 K": 18, "600 K": 51, "900 K": 87}, "doping_at_that_power_factor_per_cm3": {"300 K": 3e+20, "600 K": 4e+20, "900 K": 7e+20}, "seebeck_coefficient_at_that_power_factor_microvolt_per_K": {"300 K": -81, "600 K": -125, "900 K": -142}, "with_a_coefficient_of_at_least_100_microvolt_per_K": {"highest_power_factor_over_relaxation_time_1e10_W_per_m_K2_s": {"300 K": 16}, "doping_at_that_power_factor_per_cm3": {"300 K": 2e+20}, "seebeck_coefficient_at_that_power_factor_microvolt_per_K": {"300 K": -100}}, "gap_of_these_bands_eV": 0.55}, "structure": {"cell": {"a": 6.894, "b": 5.864, "c": 5.887, "beta": 121.67}, "sites": [["Pd", "4c", 0.25, 0.25, 0], ["P", "8f", 0.1862, 0.1241, 0.334]], "relaxed_in": "r²SCAN", "starting_structure": "a calculated one from the Materials Project"}, "ground_state": {"method": "r²SCAN", "program": "dft", "energy_above_hull_meV_per_atom": 0, "magnetic_order": "none"}, "notes_on_the_results": {"notes": ["The undoped crystal's own electrons and holes change the coefficient by 10 μV/K or more up to 10¹⁸ per cm³ at 600 K and up to 10¹⁹ at 900 K, and the second set's often at heavier doping and lower temperature too. Those values hang on the gap, and on giving electrons and holes the same relaxation time. r²SCAN usually makes a gap too narrow. HSE06 gives these bands a gap of 0.99 eV.", "The bands have a gap of 0.55 eV, against a gap of 0.56 eV without spin–orbit coupling.", "Within 0.3 eV of their bottom, the conduction bands have minima at a point near k = (0.53, 0.01, −0.67) (2 valleys). Here k is in the reciprocal axes of the conventional cell. Valleys with a barrier of under 15 meV between them count as one.", "The highest power factor is sought among the dopings of 10¹⁷ to 10²¹ per cm³ that give the coefficient the carriers' own sign, and leave the Fermi level within 0.5 eV of the gap. At 300 K its coefficient is under 100 μV/K in size, so the carriers' own conduction of heat would leave a poor thermoelectric.", "The remaining notes are on the crystal's structure and ground state.", "At its size, the gap in r²SCAN is typically 20 to 40% too narrow, by our tests, and can be under half the real one."]}, "run_times": {"this_property": ["r²SCAN+SOC single point with band energies, 3 runs (6 atoms, 175 k-points): from 14 s (bands at 114 k-points) to 19 s (bands at 266 k-points) on 16 vCPUs (AMD EPYC), summing to 50 s.", "BoltzTraP2, band interpolation and Boltzmann transport (6 atoms, 6 bands, 641 irreducible k-points): 11 s on 4 vCPUs (AMD EPYC).", "BoltzTraP2, band interpolation and search for valleys (6 atoms, 6 bands, 641 irreducible k-points): 7 s on 4 vCPUs (AMD EPYC).", "Together these used 15 vCPU-minutes."]}}